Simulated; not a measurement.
{"material": "amorphous SiO₂/largely crystalline HfO₂ with an oxide layer of 75% Sn and 25% La", "family": "dipole layers between amorphous silica and largely crystalline hafnia", "design": {"dopant": "Sn", "codopant": "La", "share": 25}, "added_cations_1e14_per_cm2": {"La": 1.81, "Sn": 5.44}, "method": "Learned potentials made this structure. NEP89 quenched the two films, and PET-MAD relaxed them, and then, with every mass set to 25 u, melted the middle of the stack at 5000 K, held it at 3200 K for 4.5 ps, cooled it to 1400 K in 9 ps and then to 100 K, and relaxed it. r²SCAN at 500 eV (PAW, Γ point, dipole correction) then relaxed it for up to 12 steps, towards 0.12 eV/Å. Atoms tagged 0 stayed where the potentials put them, and those tagged 2 moved as one body. The undoped stacks' and crystalline oxides' values were calculated beforehand in the DFT code, with the same PAW files. A threshold shift is the vacuum step of a blank, which is the same stack with a layer of HfO₂, less this stack's.", "check_against_measurements": "This method missed its check: for six elements, differences between mean shifts were 0.32 V off, where 0.25 was allowed and predicting no change gives 0.44. That supports a large change's direction, and not its size. The other quantities are unchecked. No measured shift was compared for Sn.", "limits": "There is no silicon channel, gate metal or fixed charge, and the layer was put at the interface by hand. The potentials have no explicit long-range electrostatics. PET-MAD's energies favour large dipoles more than r²SCAN's do, so it probably exaggerates differences between layers. The slab's free faces can set its gap. The melt's height is fixed by an assumed volume for each oxide, which the added thickness mostly repeats.", "note": "This is one small glass. Its step scatters from glass to glass by 0.6 to 1.2 V, depending on the layer, so only the mean of many is a prediction. A state's shares are as the DFT code divides it among the atoms, and another division would give other shares.", "zero_of_the_shifts": "The blank only adds HfO₂ to HfO₂, which should shift nothing, yet its vacuum step lies 0.26 ± 0.05 V from that of the stack with no layer, for an unknown cause. So the zero of these shifts is unsure by about that much, and those from the blank were mostly more negative than the measured ones. This layer's mean shift is negative from the blank and positive from the stack with no layer, so the calculation doesn't show which way it moves a threshold.", "threshold_shift_of_all_cells_V": {"mean": -0.218, "standard_error": 0.074, "cells": 124, "mean_from_the_stack_with_no_layer": 0.048}, "r2SCAN": {"vacuum_step_hafnia_less_silica_eV": -0.493, "slab_gap_eV": 2.837, "highest_filled_state_shares": {"Si": 0.0, "O": 0.95, "Hf": 0.05, "Sn": 0.0, "La": 0.0}, "lowest_empty_state_shares": {"Si": 0.03, "O": 0.59, "Hf": 0.05, "Sn": 0.33, "La": 0.01}, "threshold_shift_V": -1.107, "largest_force_left_eV_per_angstrom": 0.312, "dopants": {"La": {"effective_coordination_number": 4.26, "oxygen_bond_angstrom": 2.367, "share_of_its_oxygens_on_Si": 0.44, "share_of_its_oxygens_on_Hf": 0.56}, "Sn": {"effective_coordination_number": 5.11, "oxygen_bond_angstrom": 2.042, "share_of_its_oxygens_on_Si": 0.32, "share_of_its_oxygens_on_Hf": 0.5}}, "Si_O_Si_bridges": 43, "oxygens_on_one_Si": 10, "O_O_bonds": 0}, "structure_from_the_learned_potentials": {"cell_angstrom": [10.5, 10.5, 29.0], "elements": "Si Si Si Si O Si O O O O O O O O Si O Si O O O O Si Si O Si O Si Si O Si O Si O O Si O O Si Si O Si O O O Si O Si O O O O O O O O Si O O O Si O O O O O O Si O O O Si O O O O Hf Hf Hf O O Hf O Hf O Hf O O Hf O O Hf Hf O O Hf Hf O O Hf Hf O O O O Hf O O Hf O Hf O O Hf O O O O O O O Hf O O O O Hf Hf O O O O O Hf Hf O O O O O O O O Hf Hf Sn O O O O O Sn O O O Sn Sn O O O Sn La O O La O Sn O", "tags": "10110101010010101001100110010000001010010001110011011111001011010101111012222222211112211112212111111122111221212121221211121121221112221212222211111111111111111111111", "positions_angstrom": [[6.476, 2.914, 15.141], [0.029, 0.477, 6.034], [5.57, 1.184, 10.705], [1.379, 1.042, 9.682], [0.359, 4.674, 5.394], [9.571, 2.646, 10.749], [9.82, 3.483, 7.416], [7.42, 1.589, 15.268], [0.684, 6.24, 7.604], [8.457, 10.194, 9.509], [0.181, 1.954, 5.382], [3.672, 9.9, 7.686], [10.088, 7.682, 9.767], [10.15, 7.222, 5.405], [4.885, 3.741, 9.33], [7.643, 7.976, 5.483], [10.292, 6.241, 8.973], [6.54, 6.491, 7.281], [8.519, 3.264, 5.114], [4.927, 0.006, 9.821], [1.283, 4.876, 12.781], [5.299, 6.483, 8.293], [2.772, 0.63, 7.084], [4.671, 1.674, 11.965], [8.345, 10.454, 11.105], [7.267, 3.893, 7.336], [9.726, 9.904, 8.554], [3.571, 3.177, 15.619], [4.418, 3.445, 7.785], [9.18, 8.419, 5.91], [9.658, 9.838, 5.234], [4.358, 3.107, 6.214], [4.987, 6.878, 5.203], [2.139, 1.494, 8.312], [0.12, 5.179, 11.727], [1.559, 10.446, 6.242], [3.193, 2.805, 14.026], [0.732, 6.16, 5.974], [6.57, 6.749, 5.693], [5.186, 7.98, 8.931], [3.713, 6.039, 5.865], [9.44, 8.628, 7.529], [3.912, 6.239, 7.469], [5.871, 2.483, 9.766], [4.207, 9.262, 9.086], [3.45, 9.32, 12.579], [8.556, 4.02, 8.291], [9.779, 0.637, 7.478], [4.94, 9.46, 16.473], [9.834, 6.572, 12.076], [2.232, 6.563, 5.472], [0.502, 2.334, 10.073], [5.561, 5.244, 9.312], [8.94, 9.105, 11.785], [8.505, 3.116, 9.634], [10.099, 8.023, 11.387], [7.074, 5.351, 5.043], [8.817, 5.601, 8.614], [9.703, 3.814, 11.861], [9.993, 3.36, 5.805], [0.507, 5.315, 10.131], [2.134, 0.553, 11.056], [3.708, 4.437, 5.517], [0.577, 10.14, 9.386], [3.584, 1.677, 6.126], [6.032, 3.319, 13.632], [7.146, 3.866, 5.711], [3.824, 3.824, 10.559], [2.952, 8.78, 9.987], [6.848, 0.446, 11.417], [2.427, 9.422, 11.387], [5.812, 2.971, 5.481], [0.654, 5.458, 20.284], [0.75, 6.633, 23.904], [7.753, 6.633, 23.897], [4.253, 0.014, 22.427], [6.002, 2.679, 23.527], [7.752, 0.016, 22.428], [6.002, 4.149, 22.135], [9.504, 6.678, 21.942], [9.501, 2.678, 23.534], [4.267, 5.6, 20.365], [2.594, 1.529, 19.778], [7.684, 2.703, 19.819], [0.712, 9.433, 18.823], [6.003, 6.677, 21.942], [9.503, 4.149, 22.143], [0.629, 3.663, 17.273], [2.355, 5.388, 17.964], [2.456, 0.156, 14.727], [1.421, 9.085, 15.266], [7.753, 5.264, 22.424], [7.748, 3.826, 23.955], [3.896, 7.564, 18.513], [0.753, 5.266, 22.43], [9.419, 6.385, 19.667], [4.226, 2.602, 19.499], [0.656, 7.468, 14.351], [9.069, 1.102, 16.332], [2.456, 6.305, 19.751], [7.949, 9.599, 16.717], [1.022, 2.686, 19.122], [2.499, 1.43, 21.945], [2.501, 9.402, 22.143], [9.421, 1.734, 19.68], [7.665, 7.022, 18.315], [2.904, 7.378, 15.523], [0.75, 0.016, 22.43], [6.004, 1.426, 21.944], [5.971, 6.521, 19.735], [2.498, 6.68, 21.946], [5.556, 5.375, 18.032], [4.252, 5.265, 22.426], [9.9, 5.51, 17.767], [4.254, 6.631, 23.9], [6.032, 8.527, 19.477], [9.501, 9.401, 22.138], [4.253, 3.824, 23.953], [9.461, 8.368, 19.441], [6.003, 9.398, 22.138], [5.977, 1.706, 19.87], [0.708, 0.34, 20.305], [7.71, 5.568, 20.329], [0.752, 1.384, 23.905], [2.528, 10.449, 18.336], [7.77, 9.358, 18.748], [2.502, 2.678, 23.53], [8.348, 6.913, 15.626], [7.751, 9.075, 23.955], [0.749, 9.076, 23.956], [1.555, 8.027, 19.771], [2.34, 2.73, 16.534], [4.487, 9.583, 18.429], [2.501, 7.928, 23.531], [4.253, 9.073, 23.954], [0.752, 3.826, 23.957], [7.917, 0.181, 20.302], [7.752, 1.383, 23.904], [4.255, 0.151, 20.297], [4.251, 1.382, 23.899], [2.502, 4.151, 22.141], [9.502, 1.429, 21.948], [6.002, 7.927, 23.527], [9.501, 7.927, 23.528], [10.264, 6.672, 16.079], [1.02, 8.683, 11.799], [0.916, 5.109, 15.598], [10.335, 2.572, 15.583], [5.029, 2.494, 15.898], [5.715, 6.848, 15.925], [4.356, 3.693, 12.516], [9.522, 0.207, 18.24], [9.39, 2.616, 17.784], [6.436, 9.286, 13.864], [3.938, 6.274, 16.939], [7.165, 5.744, 16.817], [9.246, 1.26, 11.566], [3.725, 4.796, 15.564], [7.317, 4.052, 15.914], [2.304, 5.903, 14.198], [0.986, 1.767, 13.914], [6.149, 0.369, 18.404], [0.594, 8.365, 16.984], [4.701, 0.173, 13.928], [3.872, 5.551, 12.999], [6.628, 8.611, 15.62], [10.362, 10.449, 15.188]]}, "structure_after_r2SCAN": {"cell_angstrom": [10.5, 10.5, 29.0], "elements": "Si Si Si Si O Si O O O O O O O O Si O Si O O O O Si Si O Si O Si Si O Si O Si O O Si O O Si Si O Si O O O Si O Si O O O O O O O O Si O O O Si O O O O O O Si O O O Si O O O O Hf Hf Hf O O Hf O Hf O Hf O O Hf O O Hf Hf O O Hf Hf O O Hf Hf O O O O Hf O O Hf O Hf O O Hf O O O O O O O Hf O O O O Hf Hf O O O O O Hf Hf O O O O O O O O Hf Hf Sn O O O O O Sn O O O Sn Sn O O O Sn La O O La O Sn O", "tags": "10110101010010101001100110010000001010010001110011011111001011010101111012222222211112211112212111111122111221212121221211121121221112221212222211111111111111111111111", "positions_angstrom": [[6.863, 3.14, 14.804], [0.029, 0.477, 6.034], [5.603, 1.236, 10.664], [1.358, 1.046, 9.654], [0.359, 4.674, 5.394], [9.58, 2.647, 10.759], [9.82, 3.483, 7.416], [7.836, 1.839, 14.907], [0.684, 6.24, 7.604], [8.47, 10.191, 9.513], [0.181, 1.954, 5.382], [3.672, 9.9, 7.686], [10.026, 7.653, 9.745], [10.15, 7.222, 5.405], [4.898, 3.759, 9.302], [7.643, 7.976, 5.483], [10.287, 6.229, 8.966], [6.54, 6.491, 7.281], [8.519, 3.264, 5.114], [4.982, 0.065, 9.755], [1.48, 4.885, 12.639], [5.299, 6.483, 8.293], [2.772, 0.63, 7.084], [4.692, 1.719, 11.915], [8.348, 10.441, 11.114], [7.267, 3.893, 7.336], [9.726, 9.904, 8.554], [3.958, 3.403, 15.483], [4.418, 3.445, 7.785], [9.18, 8.419, 5.91], [9.658, 9.838, 5.234], [4.358, 3.107, 6.214], [4.987, 6.878, 5.203], [2.139, 1.494, 8.312], [0.214, 5.165, 11.705], [1.559, 10.446, 6.242], [3.468, 3.032, 13.922], [0.732, 6.16, 5.974], [6.57, 6.749, 5.693], [5.184, 7.99, 8.916], [3.713, 6.039, 5.865], [9.44, 8.628, 7.529], [3.912, 6.239, 7.469], [5.918, 2.539, 9.737], [4.246, 9.295, 9.098], [3.036, 9.45, 12.858], [8.556, 4.02, 8.291], [9.779, 0.637, 7.478], [5.453, 9.619, 16.171], [9.871, 6.524, 12.073], [2.232, 6.563, 5.472], [0.498, 2.341, 10.044], [5.576, 5.257, 9.313], [8.879, 9.054, 11.768], [8.516, 3.145, 9.658], [10.035, 7.976, 11.36], [7.074, 5.351, 5.043], [8.817, 5.601, 8.614], [9.821, 3.782, 11.888], [9.993, 3.36, 5.805], [0.522, 5.302, 10.095], [2.102, 0.59, 11.049], [3.708, 4.437, 5.517], [0.608, 10.127, 9.341], [3.584, 1.677, 6.126], [6.34, 3.479, 13.291], [7.146, 3.866, 5.711], [3.819, 3.816, 10.503], [3.089, 8.841, 10.143], [6.872, 0.51, 11.373], [2.333, 9.465, 11.43], [5.812, 2.971, 5.481], [1.059, 5.729, 19.918], [1.165, 6.914, 23.536], [8.169, 6.914, 23.529], [4.668, 0.295, 22.058], [6.418, 2.96, 23.159], [8.168, 0.297, 22.06], [6.418, 4.43, 21.766], [9.92, 6.959, 21.573], [9.917, 2.959, 23.165], [4.688, 5.876, 20.007], [3.003, 1.801, 19.404], [8.102, 2.982, 19.459], [1.137, 9.708, 18.429], [6.419, 6.958, 21.573], [9.919, 4.431, 21.775], [1.01, 3.881, 16.979], [2.761, 5.683, 17.625], [2.936, 0.501, 14.901], [1.925, 9.324, 14.807], [8.168, 5.545, 22.056], [8.164, 4.107, 23.586], [4.384, 7.808, 18.196], [1.168, 5.547, 22.061], [9.846, 6.698, 19.348], [4.635, 2.874, 19.159], [1.056, 7.542, 14.034], [9.522, 1.298, 15.93], [2.866, 6.562, 19.408], [8.391, 9.863, 16.302], [1.332, 2.944, 18.861], [2.915, 1.711, 21.576], [2.917, 9.683, 21.775], [9.828, 1.994, 19.32], [8.019, 7.363, 17.932], [3.312, 7.576, 15.22], [1.166, 0.297, 22.062], [6.42, 1.708, 21.576], [6.37, 6.828, 19.39], [2.914, 6.962, 21.578], [6.003, 5.586, 17.724], [4.668, 5.546, 22.057], [10.202, 5.77, 17.439], [4.67, 6.912, 23.531], [6.463, 8.844, 19.172], [9.917, 9.682, 21.77], [4.669, 4.105, 23.584], [9.869, 8.664, 19.052], [6.419, 9.68, 21.769], [6.4, 1.987, 19.508], [1.119, 0.579, 19.934], [8.13, 5.882, 19.954], [1.167, 1.665, 23.536], [2.966, 10.704, 18.009], [8.176, 9.645, 18.353], [2.918, 2.959, 23.162], [8.76, 7.149, 15.292], [8.166, 9.356, 23.586], [1.165, 9.357, 23.587], [1.945, 8.267, 19.347], [2.836, 3.011, 16.533], [4.919, 9.842, 18.111], [2.917, 8.21, 23.163], [4.668, 9.354, 23.585], [1.168, 4.108, 23.589], [8.335, 0.454, 19.919], [8.168, 1.665, 23.535], [4.675, 0.433, 19.936], [4.667, 1.663, 23.53], [2.918, 4.432, 21.772], [9.917, 1.71, 21.579], [6.418, 8.208, 23.159], [9.917, 8.209, 23.159], [10.68, 6.944, 15.797], [0.935, 8.704, 11.641], [1.276, 5.302, 15.382], [10.89, 2.712, 15.266], [5.44, 2.687, 15.605], [6.155, 7.005, 15.574], [4.571, 3.836, 12.379], [9.959, 0.469, 17.833], [9.748, 2.856, 17.373], [6.675, 9.428, 13.57], [4.384, 6.521, 16.615], [7.608, 5.951, 16.532], [9.274, 1.241, 11.534], [4.153, 5.001, 15.302], [7.691, 4.317, 15.507], [2.584, 6.066, 13.964], [1.407, 1.916, 13.52], [6.559, 0.656, 18.025], [1.006, 8.662, 16.563], [5.06, 0.376, 14.004], [4.08, 5.719, 12.701], [7.136, 8.719, 15.271], [10.786, 10.634, 14.641]]}, "run_times": ["melt and quench of 2 cells with the learned potential PET-MAD, 64 runs (167 atoms): 2,199 to 6,487 s each on 4 vCPUs (AMD EPYC, Intel Xeon).", "r²SCAN relaxation, 127 runs (167 atoms): 126 to 1,233 s each on 16 vCPUs (AMD EPYC, Intel Xeon).", "HSE06 single point, 4 runs (167 atoms): 661 to 1,401 s each on 16 vCPUs (AMD EPYC, Intel Xeon)."]}